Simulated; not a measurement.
{"formula": "CaAuIn2", "space_group": "Cmcm", "property": "dilute substitutional solute", "of": {"solute": "Zr"}, "method": {"name": "r²SCAN supercell, relaxed in a fixed cell and corrected for its strain", "program": "dft", "known_error": "In pure non-magnetic metals, plain r²SCAN missed 22 measured heats of solution by 0.13 eV on average and up to 0.5, 32 changes of volume by 0.6 Å³ and up to 3.8, with transition metals' the worst, and 18 bindings with a vacancy by 0.07 eV and up to 0.2, and all three heats at saturation were 0.3 to 0.7 eV too high; no compound was checked."}, "notes": ["One atom of Zr took the place of one of Ca or In or Au in a supercell of 48 atoms that repeats every 10.9 Å, and the atoms were relaxed in the fixed cell. Each of three unlike sites was calculated.", "The values leave out spin–orbit coupling."], "structure": {"cell": {"a": 4.581, "b": 10.864, "c": 7.6}, "sites": [["Ca", "4c", 0, 0.0749, 0.25], ["Au", "4c", 0, 0.7888, 0.25], ["In", "8f", 0, 0.3645, 0.0509]], "relaxed_in": "r²SCAN", "starting_structure": "a measured one from the Crystallography Open Database"}, "values": {"replaces": "Ca", "heat_of_solution_from_its_element_eV": -0.04, "chemical_potential_of_the_replaced_atom_for_that_heat_from_its_element_eV": -1.62, "heat_of_solution_at_saturation_eV": 0.98, "change_of_volume_Å3_per_solute_atom": -11.8}, "ground_state": {"method": "r²SCAN", "program": "dft", "energy_above_hull_meV_per_atom": 0, "magnetic_order": "none"}, "notes_on_the_results": {"notes": ["Its heat of solution on Ca is −0.04 eV, counted from ω-Zr (space group P6/mmm, lower in r²SCAN than its usual form), so dissolving it gives off heat. That is for the growth of the host that favours the solute most, with a chemical potential, counted from the element at 0 K, of −1.62 eV for Ca, in equilibrium with solid AuIn₂ from the Materials Project. The heat would be 0.61 eV on In and 1.79 eV on Au, in the growth that favours each. So those differences needn't be site preferences. The Zr prefers the site of Ca to that of In by 0.82 eV where the host is grown poorest in Ca or Au, and the site of Ca to that of In by 0.60 eV where it is poorest in In. At saturation the heat on Ca is 0.98 eV, with chemical potentials, counted from the elements at 0 K, of −1.02 eV for Zr and −1.62 eV for Ca, in equilibrium with solid AuIn₂ from the Materials Project, solid ZrIn₃ from the Materials Project and solid ZrAuIn from the Materials Project. The higher the heat at saturation, the less dissolves.", "With the Zr on Ca, relaxing moves the nearest atoms: 3 Au by 0.03 to 0.23 Å inwards; 10 In by between 0.09 Å inwards and 0.01 Å outwards. The Zr ends 0.11 Å off the site, and as nearest neighbours has 3 Au at 2.98 to 3.16 Å and 10 In at 3.20 to 3.65 Å. By the cell's stress and the host's bulk modulus, each atom of Zr would shrink the crystal by 11.8 Å³, or 50% of a mean atom's volume. For the fixed cell's strain, 0.02 eV has been taken off its energy there. The Zr has next to no moment.", "On In the Zr would change the volume by +4.0 Å³, and has 3 Au at 2.76 Å, 4 In at 3.04 to 3.25 Å and 3 Ca at 3.40 to 3.45 Å. On Au it would change the volume by +16.0 Å³, and has 6 In at 2.91 to 2.95 Å and 3 Ca at 3.17 to 3.35 Å.", "No site between the atoms was calculated. Each cell was relaxed again after the Zr had been pushed 0.3 Å off its place, so that no symmetry could hold it. That gained no more than 0.02 eV. A lower form may still have been missed. Zero-point motion and the entropy of vibrations are left out."]}, "run_times": {"this_property": ["Choice of a supercell: 2 s on 16 vCPUs (AMD EPYC).", "r²SCAN single point, 9 runs: from 33 s (8 atoms, 864 k-points) to 3.1 min (48 atoms, 144 k-points) on 16 vCPUs (AMD EPYC), summing to 12 min.", "r²SCAN relaxation in a fixed cell, 9 runs (48 atoms, 16 k-points): from 29 s (4 steps) to 73 s (5 steps) on 16 vCPUs (AMD EPYC), summing to 7.1 min.", "Together these used 5.1 vCPU-hours.", "Its runs, timed or not, include those on the perfect crystal, but not any shared ones behind its elements' energies and its competing phases."]}}